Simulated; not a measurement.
{"fragment": "SiF3CH3", "formula": "SiCH3F3", "face": "Mo(110)", "about": "Part of a network of reactions for the thermal atomic layer deposition of Mo on itself. The slab was cut from the crystal at rev-vdW-DF2's lattice (a = 3.149 Å), and is 6.7 Å thick, with its lowest 50% of atoms held. In rev-vdW-DF2's tests of this slab with Cl, CO and an adatom, a finer k-mesh than the energies' moved an energy of adsorption by up to 0.03 eV (1.5%), a wider cell (where the site was the same) by 0.02 eV (0.8%), and more held layers by 0.02 eV (0.9%), where the percentages are of those energies' mean size. ", "method": "Plane-wave PAW DFT. rev-vdW-DF2 made the structures and vibrations, from starts that learned potentials proposed, and r²SCAN+rVV10, optB88-vdW and RPBE are single points on those structures. optB88-vdW is close kin to rev-vdW-DF2, so their agreement shows little, and RPBE has no dispersion, so it binds large fragments too weakly. A star marks what is adsorbed. Each fragment is alone in its cell on a clean face, where a film that grows is crowded and rough. Energies are electronic, with no zero-point energy unless they say so. The slab is Mo64, with its lowest 32 atoms held, in a cell of 1.12 nm² by 25 Å, with a dipole correction. Its k-mesh is 2×2 shifted for structures and 3×3 for energies, which are extrapolated from a Gaussian smearing of 0.2 eV. Each energy had a search for lower electronic states. rev-vdW-DF2's also tested for a magnet, and the other methods have spin only where it found one. Free molecules and solids were relaxed in rev-vdW-DF2 too, in cells and meshes of their own, and each method has one cutoff for them and the slab. Atoms count as bonded within 1.22 times the sum of their covalent radii plus 0.1 Å, and hollows of different stacking aren't told apart. Wavenumbers are with the slab held still, so by the reduced mass the stretch of a bond to one of its atoms is too low, by up to about half where that atom is much the lighter.", "search": "The learned potential PET-MAD relaxed 112 starts, which were made by bringing the free molecule down onto the face, so a form that lies behind a barrier isn't among them. It then tried 96 changes to the lowest. Another learned potential relaxed 144 more starts. DFT relaxed 5 of the proposed structures.", "known_errors": ["Against 9 binding energies of H, O and small molecules on Ru, Rh and Ir, derived from measurements, the mean absolute error was 0.33 eV (29% of the mean size) in rev-vdW-DF2, 0.49 (43%) in r²SCAN+rVV10, 0.33 (29%) in optB88-vdW and 0.29 (25%) in RPBE. In rev-vdW-DF2, all of them were too strong. RPBE's error is mostly that of NH₃ and two alkanes, which it binds too weakly or not at all. In rev-vdW-DF2, 7 differences between them of over 0.2 eV (0.61 on average) were 25% off, and 100% had the right sign. So rev-vdW-DF2 missed our pass mark (0.2 eV and 25%, with differences under 50% off and 85% right in sign). Trends between faces are barely tested. No measured case had a halogen, a precursor or a large ligand, or was on Mo or a compound.", "A random 75 early fragments were searched again, about three times as hard and from another seed. In rev-vdW-DF2 that found a state over 0.1 eV lower (3% of a mean formation energy) in 6 of them, by at most 0.8 eV. The larger ones among them had had about 50 to 65 starts on PET-MAD, where later ones have 112."], "adsorption_energy_eV": {"reaction": "SiF3CH3(g) → SiF3CH3*", "rev-vdW-DF2": -0.32, "r²SCAN+rVV10": -0.46, "optB88-vdW": -0.41, "RPBE": 0.23, "range": "0.69 eV, 194% of their mean size (0.14 eV without RPBE)", "signs": "differ, but only by RPBE's"}, "formation_energy_eV": {"reaction": "CH4(g) + SiH4(g) + 3 HF(g) → SiF3CH3* + 4 H2(g)", "rev-vdW-DF2": -4.18, "r²SCAN+rVV10": -4.57, "optB88-vdW": -4.43, "RPBE": -3.15, "range": "1.42 eV, 35% of their mean size (0.39 eV without RPBE)", "signs": "agree"}, "desorption": {"about": "Whole, by detailed balance with an ideal gas, assuming that every collision sticks with no barrier, on 15 sites a nm². It may react sooner. The adsorbate's atoms vibrate harmonically on a rigid slab, with imaginary modes and those under 50 cm⁻¹ raised to that, which understates the entropy of what is loosely bound.", "°C": [200, 300, 400], "rev-vdW-DF2_zero_point_change_on_adsorbing_eV": 0.0, "free_energy_of_adsorption_at_10_Pa_eV": {"rev-vdW-DF2": [0.81, 1.03, 1.25], "r²SCAN+rVV10": [0.67, 0.89, 1.11], "optB88-vdW": [0.72, 0.94, 1.16]}, "log10_rate_constant_per_s": {"rev-vdW-DF2": [12.5, 12.9, 13.2], "r²SCAN+rVV10": [11.0, 11.7, 12.1], "optB88-vdW": [11.6, 12.1, 12.5], "range": [1.5, 1.2, 1.1]}, "unbound_at_this_structure_or_too_weakly_bound_for_a_rate_in": ["RPBE"]}, "in_rev-vdW-DF2": {"bonded": "no bond to the slab", "bonds_to_the_slab_Å": "none, and the nearest contact is 2.82 Å", "own_bonds_Å": {"C1–H2": 1.1, "C1–H3": 1.1, "C1–H4": 1.1, "C1–Si5": 1.83, "Si5–F6": 1.6, "Si5–F7": 1.59, "Si5–F8": 1.6}, "bader_charge_e": -0.11, "bader_charges_e": {"C1": -0.79, "H2": 0.05, "H3": 0.04, "H4": 0.05, "Si5": 3.16, "F6": -0.88, "F7": -0.84, "F8": -0.88}, "work_function_eV": {"clean": 4.84, "with_it": 4.42}, "largest_move_of_a_slab_atom_Å": 0.02, "wavenumbers_cm-1": "13 20 35 41 55 62 119 207 210 292 315 354 662 764 765 851 882 931 1263 1389 1394 2927 3007 3036", "structure_Å": "C1 0.00 0.00 3.99; H2 0.56 -0.73 4.59; H3 0.53 0.14 3.03; H4 -0.02 0.96 4.52; Si5 -1.71 -0.59 3.69; F6 -2.58 0.45 2.84; F7 -2.50 -0.84 5.03; F8 -1.75 -1.98 2.88"}, "run_times": ["a search for a fragment's poses with the learned potential PET-MAD (72 atoms): 407 s on 16 vCPUs (AMD EPYC).", "relaxations with a learned potential, and not DFT (72 atoms): 15 s on one shared H100.", "rev-vdW-DF2 relaxation of a slab, 6 runs (64 to 72 atoms): 29 to 472 s each on 16 vCPUs (AMD EPYC, Intel Xeon).", "rev-vdW-DF2 single point on a slab, with a search for lower electronic states, 3 runs (64 to 72 atoms): 20 to 741 s each on 16 vCPUs (AMD EPYC, Intel Xeon).", "r²SCAN+rVV10 single point on a slab, with a search for lower electronic states, 2 runs (64 to 72 atoms): 166 to 629 s each on 16 vCPUs (AMD EPYC, Intel Xeon).", "optB88-vdW single point on a slab, with a search for lower electronic states, 2 runs (64 to 72 atoms): 41 to 70 s each on 16 vCPUs (AMD EPYC).", "RPBE single point on a slab, with a search for lower electronic states, 2 runs (64 to 72 atoms): 45 to 86 s each on 16 vCPUs (AMD EPYC, Intel Xeon).", "rev-vdW-DF2 force constants of an adsorbate by finite differences in the DFT code, 2 runs (72 atoms): 364 to 1,036 s each on 16 vCPUs (AMD EPYC, Intel Xeon)."]}